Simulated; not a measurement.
{"formula": "CrF3·2H2O", "space_group": "P2_1/c", "property": "magnetic ground state among collinear orders", "method": {"name": "r²SCAN+U+rVV10 (U = 1 eV on Cr)", "program": "dft", "known_error": "On oxides and halides with a U in our tests, it told rightly whether a magnet has a net moment or is an antiferromagnet in 158 of 184, missed measured ordered moments by 0.3 μB on average, and gave an order to 10 of 11 that really have none. Its competing phases and elements may have used any of our builds. Put on one zero, their energies agreed within 0.13 meV per atom in nine of ten, but about one magnetic run in fifty ended in another state."}, "notes": ["The moments are spins alone, and a site's is that within a sphere whose radius is about 0.4 of its atom's shortest bond.", "A label such as Cr1 counts that element's sites, in the structure's order.", "In our tests on five chlorides and bromides, the gap in r²SCAN with a U was up to 1.5 eV too narrow. We have tested no fluoride, whose gap may be several eV too narrow."], "caution": "Some of these results are doubtful; see the notes after them.", "structure": {"cell": {"a": 5.312, "b": 9.62, "c": 7.029, "beta": 108.09}, "sites": [["Cr", "2a", 0, 0, 0], ["Cr", "2d", 0.5, 0, 0.5], ["O", "4e", 0.1218, 0.1624, 0.8788], ["O", "4e", 0.2476, 0.6277, 0.0677], ["H", "4e", 0.2249, 0.1454, 0.7858], ["H", "4e", 0.2232, 0.2319, 0.9761], ["H", "4e", 0.2518, 0.6292, 0.2093], ["H", "4e", 0.2571, 0.7251, 0.0257], ["F", "4e", 0.2561, 0.6165, 0.4427], ["F", "4e", 0.2365, 0.0527, 0.2557], ["F", "4e", 0.3903, 0.1497, 0.6303]], "relaxed_in": "r²SCAN+U+rVV10 (U = 1 eV on Cr)", "starting_structure": "a guess, made by putting other elements into another crystal's structure, and relaxing or resizing it with learned potentials"}, "values": {"magnetic_order": "antiferromagnetic", "kind_of_order_is_decided_in_this_method": true, "net_moment_μB_per_formula_unit": 0.0, "site_moments_μB": {"Cr1": [2.39, -2.39], "Cr2": [2.38, -2.38]}, "list_of_orders": [{"order": "the ground state's order (spins opposed in all of the Cr1–Cr2 pairs at 3.68 Å, all at 5.02 Å, none at 5.49 Å and all of the Cr1–Cr1 pairs at 5.96 Å)", "energy_meV_per_magnetic_atom": -4.6}, {"order": "spins opposed in all of the Cr1–Cr2 pairs at 3.68 Å, all at 5.02 Å, half at 5.49 Å and half of the Cr1–Cr1 pairs at 5.96 Å", "energy_meV_per_magnetic_atom": -4.5}, {"order": "spins opposed in all of the Cr1–Cr2 pairs at 3.68 Å, all at 5.02 Å, all at 5.49 Å and none of the Cr1–Cr1 pairs at 5.96 Å", "energy_meV_per_magnetic_atom": -4.4}, {"order": "parallel spins", "energy_meV_per_magnetic_atom": 0}]}, "ground_state": {"method": "r²SCAN+U+rVV10", "program": "dft", "energy_above_hull_meV_per_atom": 0}, "notes_on_the_results": {"notes": ["By their coarse meshes of k-points, the list's energies can be several meV off.", "Spins are opposed in all of the Cr1–Cr2 pairs at 3.69 Å and in all at 5.02 Å. The spins form alternating (001) layers, 3.3 Å apart. The pairs that F bridges at over 140° are Cr–F–Cr at 3.69 Å (149°), all opposed.", "This is the lowest state found from 20 collinear starts. The list's distances and energies, per Cr, are from rougher runs with fewer k-points, on the structure relaxed from parallel spins. With the two compared states relaxed and with the full k-points, this state lies 5.1 meV per Cr below parallel spins. The list leaves out further states, from −4.4 up."]}}